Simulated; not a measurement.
{"formula": "Y3Al5O12", "space_group": "Ia-3d", "property": "infrared spectrum", "method": {"name": "r²SCAN, from the harmonic vibrations at Γ and the Born charges", "program": "dft", "known_error": "In our tests of r²SCAN on 200 measured infrared and Raman lines of 41 crystals, half of the frequencies were within 1.6% and nine in ten within 7%, soft ones worst, but no intensity was compared with a measurement."}, "notes": ["By symmetry, the optical modes are 3A1g + 8Eg + 14T2g, seen in Raman spectra alone; 17T1u, seen in infrared spectra alone; and 5A1u + 5A2g + 5A2u + 10Eu + 14T1g + 16T2u, seen in neither.", "The lines are at their harmonic, transverse frequencies. Stability away from Γ wasn't calculated. Only some are described one by one, mostly the strongest. Intensities are areas, averaged over directions and for a mole of the formula as it's written. A relative one has the largest as 100, and is null where symmetry forbids the line. Only the main shares of the kinetic energy are given. A line with no motion named may still stretch bonds.", "The remaining notes are on the crystal's structure and ground state.", "The gap in r²SCAN is typically 20 to 30% too narrow, by our tests."], "caution": "Some of these results are doubtful; see the notes after them.", "structure": {"cell": {"a": 12.01}, "sites": [["Y", "24c", 0.125, 0, 0.25], ["Al", "16a", 0, 0, 0], ["Al", "24d", 0.375, 0, 0.25], ["O", "96h", 0.0307, 0.0504, 0.6489]], "relaxed_in": "r²SCAN", "starting_structure": "a measured one from the Crystallography Open Database"}, "values": {"infrared_active_lines": 17, "strongest_line_cm-1": 453, "its_intensity_km_per_mol": 3048, "total_intensity_km_per_mol": 15327, "highest_polar_longitudinal_frequency_cm-1": 856, "lines": [{"frequency_cm-1": 120, "symmetry": "T1u", "relative_intensity": 0, "raman_active": false, "kinetic_energy": "Y 83%"}, {"frequency_cm-1": 289, "symmetry": "T1u", "relative_intensity": 20, "raman_active": false, "kinetic_energy": "O 63%, Y 21%, Al 17%"}, {"frequency_cm-1": 327, "symmetry": "T1u", "relative_intensity": 35, "raman_active": false, "kinetic_energy": "Al 47%, O 42%"}, {"frequency_cm-1": 371, "symmetry": "T1u", "relative_intensity": 32, "raman_active": false, "kinetic_energy": "O 66%, Al 29%"}, {"frequency_cm-1": 434, "symmetry": "T1u", "relative_intensity": 71, "raman_active": false, "kinetic_energy": "O 64%, Al 36%", "motion": "stretches Al–O"}, {"frequency_cm-1": 453, "symmetry": "T1u", "relative_intensity": 100, "raman_active": false, "kinetic_energy": "Al 73%, O 24%", "motion": "stretches Al–O"}, {"frequency_cm-1": 698, "symmetry": "T1u", "relative_intensity": 88, "raman_active": false, "kinetic_energy": "O 65%, Al 35%", "motion": "stretches Al–O"}, {"frequency_cm-1": 727, "symmetry": "T1u", "relative_intensity": 48, "raman_active": false, "kinetic_energy": "O 65%, Al 35%", "motion": "stretches Al–O"}, {"frequency_cm-1": 790, "symmetry": "T1u", "relative_intensity": 26, "raman_active": false, "kinetic_energy": "O 65%, Al 34%", "motion": "stretches Al–O"}, {"frequency_cm-1": 867, "symmetry": "A1u", "relative_intensity": null, "raman_active": false, "kinetic_energy": "O 59%, Al 41%", "motion": "stretches Al–O"}], "all_absorbing_lines_cm-1": [120, 160, 177, 217, 289, 327, 371, 387, 393, 434, 453, 470, 512, 564, 698, 727, 790], "their_relative_intensities": [1, 18, 1, 10, 20, 35, 32, 18, 18, 71, 100, 1, 8, 8, 88, 48, 26]}, "ground_state": {"method": "r²SCAN", "program": "dft", "energy_above_hull_meV_per_atom": 0, "magnetic_order": "none"}, "notes_on_the_results": {"notes": ["The second strongest line, at 698 cm⁻¹, is 88% as strong as the strongest, so a small error could make them change places.", "The Born charges, as means over directions and each element's atoms, are 3.66 for Y, 2.82 for Al and −2.09 for O. A flat surface's strongest phonon polariton, at which the permittivity is −1, lies at 827 cm⁻¹."]}, "run_times": {"this_property": ["r²SCAN DFPT Γ-point phonons, permittivity and Born charges with their ground state (80 atoms, 3×3×3 k-mesh): 4.1 min on one H100 GPU."]}}